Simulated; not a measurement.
{"series": "A molecule breaks one of a surface atom's bonds (the etchant: HF; the surface: α-quartz SiO₂(0001) with 9.7 geminal silanols per nm²; the site: 1; the bond: to *O (a back bond); the atom's end groups: (OH)₂; the atom's bonds to the solid: 2)", "what_changes": "the proton's relay", "about": "These values are gathered from the members' own records, and the series may have further members that aren't given here. A pair of members is compared in the methods that have both. The methods disagree on it if two put it in opposite orders, each by more than any stated margin, and it's otherwise too close to tell if one is within that margin. Signs are counted likewise. A percentage is null where the mean size is within the margin. Agreement between methods doesn't show that they're right.", "quantities": [{"quantity": "the barrier from the lowest earlier minimum on the surface to the saddle, in eV", "methods_and_checks": ["Plane-wave PAW DFT on slabs in the DFT code, with no zero-point terms. A learned potential proposed the structures, r²SCAN+rVV10 converged them, and any other method is a single point on those. Where 17 saddles from the same search were set against experiments, mostly for small molecules on silicon and metals, r²SCAN+rVV10's energy from the gas was off by 0.38 eV on average (70% of their mean size), and too low in 16. Against seven measured activation energies of eliminations from silanes, halodisilanes and germanes in the gas, r²SCAN+rVV10 with zero-point terms was off by 0.18 eV on average (8%), and missed our mark on the changes between like reactions (0.28 eV off, or about 100% of their mean size). On those molecules ωB97M-V (7%) and CCSD(T) (5%) met our marks. The highest step of one atom's removal didn't predict the measured activation energies of eight whole etches of Si and SiO₂, and missed our mark. Three of those, all by halogens or their atoms, had a stage for which no path to a stable product was found, and the other five were off by 0.8 eV on average (about 80%). RPBE has no dispersion term, so can put a state that dispersion binds, as it does a large adsorbed molecule, far too high. The methods' agreement is therefore also counted without it. A value “on a cluster” is a hybrid's on the slab, corrected to the named method on a cluster that is cut from it, and so isn't independent of that hybrid's."], "members": [{"member": "HF", "note": "Its own record lists a doubt. The path's start lies 0.47 eV above the adsorbed complex. No path up to it was converged, so a higher saddle may lie there.", "r²SCAN+rVV10": 1.51, "CCSD(T) on a cluster": 1.62, "HSE06-D3(BJ)": 1.82, "rev-vdW-DF2": 1.68, "RPBE": 2.02, "ωB97M-V": 1.5}, {"member": "H₂O", "r²SCAN+rVV10": 1.4, "CCSD(T) on a cluster": 1.52, "HSE06-D3(BJ)": 1.57, "rev-vdW-DF2": 1.53, "RPBE": 1.98, "ωB97M-V": 1.43}, {"member": "NH₃", "note": "Its own record lists a doubt. In its adsorbed complex a proton is shared or has passed to a base.", "r²SCAN+rVV10": 1.44, "CCSD(T) on a cluster": 1.5, "HSE06-D3(BJ)": 1.63, "rev-vdW-DF2": 1.56, "RPBE": 1.97, "ωB97M-V": 1.42}, {"member": "a group of the surface", "note": "Its own record lists a doubt.", "r²SCAN+rVV10": 1.77, "CCSD(T) on a cluster": 1.92, "HSE06-D3(BJ)": 1.95, "rev-vdW-DF2": 1.79, "RPBE": 2.04, "ωB97M-V": 1.83}, {"member": "none", "r²SCAN+rVV10": 1.56, "CCSD(T) on a cluster": 1.68, "HSE06-D3(BJ)": 1.71, "rev-vdW-DF2": 1.6, "RPBE": 1.74, "ωB97M-V": 1.59}], "agreement": {"margin": 0.03, "all methods but CCSD(T) on a cluster and RPBE": {"on_each_member's_sign": {"agree": 5, "disagree": 0}, "on_each_pair's_order": {"agree": 8, "disagree": 1, "too_close_to_tell": 1}}, "all methods": {"on_each_member's_sign": {"agree": 5, "disagree": 0}, "on_each_pair's_order": {"agree": 5, "disagree": 3, "too_close_to_tell": 2}}, "HSE06-D3(BJ) against r²SCAN+rVV10": {"on_each_member's_sign": {"agree": 5, "disagree": 0}, "on_each_pair's_order": {"agree": 9, "disagree": 1}, "mean_difference": 0.2, "mean_absolute_difference_as_percent_of_the_mean_size": 13.0, "mean_absolute_difference_in_changes_between_members_as_percent_of_their_mean_size": 39.5}, "rev-vdW-DF2 against r²SCAN+rVV10": {"on_each_member's_sign": {"agree": 5, "disagree": 0}, "on_each_pair's_order": {"agree": 8, "disagree": 1, "too_close_to_tell": 1}, "mean_difference": 0.096, "mean_absolute_difference_as_percent_of_the_mean_size": 6.3, "mean_absolute_difference_in_changes_between_members_as_percent_of_their_mean_size": 45.3}, "ωB97M-V against r²SCAN+rVV10": {"on_each_member's_sign": {"agree": 5, "disagree": 0}, "on_each_pair's_order": {"agree": 9, "disagree": 0, "too_close_to_tell": 1}, "mean_difference": 0.018, "mean_absolute_difference_as_percent_of_the_mean_size": 2.0, "mean_absolute_difference_in_changes_between_members_as_percent_of_their_mean_size": 23.3}, "CCSD(T) on a cluster against r²SCAN+rVV10": {"on_each_member's_sign": {"agree": 5, "disagree": 0}, "on_each_pair's_order": {"agree": 9, "disagree": 0, "too_close_to_tell": 1}, "mean_difference": 0.112, "mean_absolute_difference_as_percent_of_the_mean_size": 7.3, "mean_absolute_difference_in_changes_between_members_as_percent_of_their_mean_size": 22.1}, "RPBE against r²SCAN+rVV10": {"on_each_member's_sign": {"agree": 5, "disagree": 0}, "on_each_pair's_order": {"agree": 5, "disagree": 3, "too_close_to_tell": 2}, "mean_difference": 0.414, "mean_absolute_difference_as_percent_of_the_mean_size": 27.0, "mean_absolute_difference_in_changes_between_members_as_percent_of_their_mean_size": 123.3}}}, {"quantity": "the largest rise on the whole way from the reactants to the products, any desorption included, in eV", "methods_and_checks": ["Plane-wave PAW DFT on slabs in the DFT code, with no zero-point terms. A learned potential proposed the structures, r²SCAN+rVV10 converged them, and any other method is a single point on those. Where 17 saddles from the same search were set against experiments, mostly for small molecules on silicon and metals, r²SCAN+rVV10's energy from the gas was off by 0.38 eV on average (70% of their mean size), and too low in 16. Against seven measured activation energies of eliminations from silanes, halodisilanes and germanes in the gas, r²SCAN+rVV10 with zero-point terms was off by 0.18 eV on average (8%), and missed our mark on the changes between like reactions (0.28 eV off, or about 100% of their mean size). On those molecules ωB97M-V (7%) and CCSD(T) (5%) met our marks. The highest step of one atom's removal didn't predict the measured activation energies of eight whole etches of Si and SiO₂, and missed our mark. Three of those, all by halogens or their atoms, had a stage for which no path to a stable product was found, and the other five were off by 0.8 eV on average (about 80%). RPBE has no dispersion term, so can put a state that dispersion binds, as it does a large adsorbed molecule, far too high. The methods' agreement is therefore also counted without it. A value “on a cluster” is a hybrid's on the slab, corrected to the named method on a cluster that is cut from it, and so isn't independent of that hybrid's."], "members": [{"member": "HF", "note": "Its own record lists a doubt.", "r²SCAN+rVV10": 1.51, "CCSD(T) on a cluster": 1.62, "HSE06-D3(BJ)": 1.82, "rev-vdW-DF2": 1.68, "RPBE": 2.02, "ωB97M-V": 1.5}, {"member": "H₂O", "note": "It includes the relay's own desorption. In r²SCAN+rVV10 its surface after the step lies 0.75 eV above the lowest product found, so a better way to the gas may need up to that much less.", "r²SCAN+rVV10": 1.51, "CCSD(T) on a cluster": 1.52, "HSE06-D3(BJ)": 1.6, "rev-vdW-DF2": 1.59, "RPBE": 1.98, "ωB97M-V": 1.43}, {"member": "NH₃", "note": "Its own record lists a doubt. In its adsorbed complex a proton is shared or has passed to a base. It includes the relay's own desorption. In r²SCAN+rVV10 its surface after the step lies 0.75 eV above the lowest product found, so a better way to the gas may need up to that much less.", "r²SCAN+rVV10": 1.86, "CCSD(T) on a cluster": 1.6, "HSE06-D3(BJ)": 1.92, "rev-vdW-DF2": 1.94, "RPBE": 1.97, "ωB97M-V": 1.66}, {"member": "a group of the surface", "note": "Its own record lists a doubt.", "r²SCAN+rVV10": 1.77, "CCSD(T) on a cluster": 1.92, "HSE06-D3(BJ)": 1.95, "rev-vdW-DF2": 1.79, "RPBE": 2.04, "ωB97M-V": 1.83}, {"member": "none", "r²SCAN+rVV10": 1.56, "CCSD(T) on a cluster": 1.68, "HSE06-D3(BJ)": 1.71, "rev-vdW-DF2": 1.6, "RPBE": 1.74, "ωB97M-V": 1.59}], "agreement": {"margin": 0.03, "all methods but CCSD(T) on a cluster and RPBE": {"on_each_member's_sign": {"agree": 5, "disagree": 0}, "on_each_pair's_order": {"agree": 6, "disagree": 2, "too_close_to_tell": 2}}, "all methods": {"on_each_member's_sign": {"agree": 5, "disagree": 0}, "on_each_pair's_order": {"agree": 2, "disagree": 5, "too_close_to_tell": 3}}, "HSE06-D3(BJ) against r²SCAN+rVV10": {"on_each_member's_sign": {"agree": 5, "disagree": 0}, "on_each_pair's_order": {"agree": 7, "disagree": 1, "too_close_to_tell": 2}, "mean_difference": 0.158, "mean_absolute_difference_as_percent_of_the_mean_size": 9.6, "mean_absolute_difference_in_changes_between_members_as_percent_of_their_mean_size": 61.5}, "rev-vdW-DF2 against r²SCAN+rVV10": {"on_each_member's_sign": {"agree": 5, "disagree": 0}, "on_each_pair's_order": {"agree": 7, "disagree": 1, "too_close_to_tell": 2}, "mean_difference": 0.078, "mean_absolute_difference_as_percent_of_the_mean_size": 4.8, "mean_absolute_difference_in_changes_between_members_as_percent_of_their_mean_size": 35.4}, "ωB97M-V against r²SCAN+rVV10": {"on_each_member's_sign": {"agree": 5, "disagree": 0}, "on_each_pair's_order": {"agree": 8, "disagree": 1, "too_close_to_tell": 1}, "mean_difference": -0.04, "mean_absolute_difference_as_percent_of_the_mean_size": 4.6, "mean_absolute_difference_in_changes_between_members_as_percent_of_their_mean_size": 65.6}, "CCSD(T) on a cluster against r²SCAN+rVV10": {"on_each_member's_sign": {"agree": 5, "disagree": 0}, "on_each_pair's_order": {"agree": 6, "disagree": 2, "too_close_to_tell": 2}, "mean_difference": 0.026, "mean_absolute_difference_as_percent_of_the_mean_size": 7.9, "mean_absolute_difference_in_changes_between_members_as_percent_of_their_mean_size": 96.9}, "RPBE against r²SCAN+rVV10": {"on_each_member's_sign": {"agree": 5, "disagree": 0}, "on_each_pair's_order": {"agree": 3, "disagree": 4, "too_close_to_tell": 3}, "mean_difference": 0.308, "mean_absolute_difference_as_percent_of_the_mean_size": 18.8, "mean_absolute_difference_in_changes_between_members_as_percent_of_their_mean_size": 113.5}}}, {"quantity": "the saddle's energy from the gas, in eV", "methods_and_checks": ["Plane-wave PAW DFT on slabs in the DFT code, with no zero-point terms. A learned potential proposed the structures, r²SCAN+rVV10 converged them, and any other method is a single point on those. Where 17 saddles from the same search were set against experiments, mostly for small molecules on silicon and metals, r²SCAN+rVV10's energy from the gas was off by 0.38 eV on average (70% of their mean size), and too low in 16. Against seven measured activation energies of eliminations from silanes, halodisilanes and germanes in the gas, r²SCAN+rVV10 with zero-point terms was off by 0.18 eV on average (8%), and missed our mark on the changes between like reactions (0.28 eV off, or about 100% of their mean size). On those molecules ωB97M-V (7%) and CCSD(T) (5%) met our marks. The highest step of one atom's removal didn't predict the measured activation energies of eight whole etches of Si and SiO₂, and missed our mark. Three of those, all by halogens or their atoms, had a stage for which no path to a stable product was found, and the other five were off by 0.8 eV on average (about 80%). RPBE has no dispersion term, so can put a state that dispersion binds, as it does a large adsorbed molecule, far too high. The methods' agreement is therefore also counted without it. A value “on a cluster” is a hybrid's on the slab, corrected to the named method on a cluster that is cut from it, and so isn't independent of that hybrid's."], "members": [{"member": "HF", "note": "Its own record lists a doubt.", "r²SCAN+rVV10": 0.35, "CCSD(T) on a cluster": 0.72, "HSE06-D3(BJ)": 0.71, "rev-vdW-DF2": 0.57, "RPBE": 1.42, "ωB97M-V": 0.57}, {"member": "H₂O", "r²SCAN+rVV10": 0.32, "CCSD(T) on a cluster": 0.63, "HSE06-D3(BJ)": 0.56, "rev-vdW-DF2": 0.53, "RPBE": 1.41, "ωB97M-V": 0.51}, {"member": "NH₃", "note": "Its own record lists a doubt. In its adsorbed complex a proton is shared or has passed to a base.", "r²SCAN+rVV10": 0.01, "CCSD(T) on a cluster": 0.44, "HSE06-D3(BJ)": 0.31, "rev-vdW-DF2": 0.21, "RPBE": 1.25, "ωB97M-V": 0.27}, {"member": "a group of the surface", "note": "Its own record lists a doubt.", "r²SCAN+rVV10": 1.19, "CCSD(T) on a cluster": 1.47, "HSE06-D3(BJ)": 1.39, "rev-vdW-DF2": 1.25, "RPBE": 1.75, "ωB97M-V": 1.37}, {"member": "none", "r²SCAN+rVV10": 0.98, "CCSD(T) on a cluster": 1.24, "HSE06-D3(BJ)": 1.16, "rev-vdW-DF2": 1.05, "RPBE": 1.45, "ωB97M-V": 1.13}], "agreement": {"margin": 0.03, "all methods but CCSD(T) on a cluster and RPBE": {"on_each_member's_sign": {"agree": 4, "disagree": 0, "too_close_to_tell": 1}, "on_each_pair's_order": {"agree": 9, "disagree": 0, "too_close_to_tell": 1}}, "all methods": {"on_each_member's_sign": {"agree": 4, "disagree": 0, "too_close_to_tell": 1}, "on_each_pair's_order": {"agree": 8, "disagree": 0, "too_close_to_tell": 2}}, "HSE06-D3(BJ) against r²SCAN+rVV10": {"on_each_member's_sign": {"agree": 4, "disagree": 0, "too_close_to_tell": 1}, "on_each_pair's_order": {"agree": 9, "disagree": 0, "too_close_to_tell": 1}, "mean_difference": 0.256, "mean_absolute_difference_as_percent_of_the_mean_size": 44.9, "mean_absolute_difference_in_changes_between_members_as_percent_of_their_mean_size": 15.2}, "rev-vdW-DF2 against r²SCAN+rVV10": {"on_each_member's_sign": {"agree": 4, "disagree": 0, "too_close_to_tell": 1}, "on_each_pair's_order": {"agree": 9, "disagree": 0, "too_close_to_tell": 1}, "mean_difference": 0.152, "mean_absolute_difference_as_percent_of_the_mean_size": 26.7, "mean_absolute_difference_in_changes_between_members_as_percent_of_their_mean_size": 15.2}, "ωB97M-V against r²SCAN+rVV10": {"on_each_member's_sign": {"agree": 4, "disagree": 0, "too_close_to_tell": 1}, "on_each_pair's_order": {"agree": 9, "disagree": 0, "too_close_to_tell": 1}, "mean_difference": 0.2, "mean_absolute_difference_as_percent_of_the_mean_size": 35.1, "mean_absolute_difference_in_changes_between_members_as_percent_of_their_mean_size": 8.6}, "CCSD(T) on a cluster against r²SCAN+rVV10": {"on_each_member's_sign": {"agree": 4, "disagree": 0, "too_close_to_tell": 1}, "on_each_pair's_order": {"agree": 9, "disagree": 0, "too_close_to_tell": 1}, "mean_difference": 0.33, "mean_absolute_difference_as_percent_of_the_mean_size": 57.9, "mean_absolute_difference_in_changes_between_members_as_percent_of_their_mean_size": 14.2}, "RPBE against r²SCAN+rVV10": {"on_each_member's_sign": {"agree": 4, "disagree": 0, "too_close_to_tell": 1}, "on_each_pair's_order": {"agree": 8, "disagree": 0, "too_close_to_tell": 2}, "mean_difference": 0.886, "mean_absolute_difference_as_percent_of_the_mean_size": 155.4, "mean_absolute_difference_in_changes_between_members_as_percent_of_their_mean_size": 68.5}}}, {"quantity": "the adsorption energy, in eV", "methods_and_checks": ["Plane-wave PAW DFT on slabs in the DFT code, with no zero-point terms. A learned potential proposed the structures, r²SCAN+rVV10 converged them, and any other method is a single point on those. Where 17 saddles from the same search were set against experiments, mostly for small molecules on silicon and metals, r²SCAN+rVV10's energy from the gas was off by 0.38 eV on average (70% of their mean size), and too low in 16. Against seven measured activation energies of eliminations from silanes, halodisilanes and germanes in the gas, r²SCAN+rVV10 with zero-point terms was off by 0.18 eV on average (8%), and missed our mark on the changes between like reactions (0.28 eV off, or about 100% of their mean size). On those molecules ωB97M-V (7%) and CCSD(T) (5%) met our marks. The highest step of one atom's removal didn't predict the measured activation energies of eight whole etches of Si and SiO₂, and missed our mark. Three of those, all by halogens or their atoms, had a stage for which no path to a stable product was found, and the other five were off by 0.8 eV on average (about 80%). RPBE has no dispersion term, so can put a state that dispersion binds, as it does a large adsorbed molecule, far too high. The methods' agreement is therefore also counted without it. A value “on a cluster” is a hybrid's on the slab, corrected to the named method on a cluster that is cut from it, and so isn't independent of that hybrid's."], "members": [{"member": "HF", "note": "Its own record lists a doubt.", "r²SCAN+rVV10": -1.17, "CCSD(T) on a cluster": -0.9, "HSE06-D3(BJ)": -1.11, "rev-vdW-DF2": -1.1, "RPBE": -0.6, "ωB97M-V": -0.92}, {"member": "H₂O", "r²SCAN+rVV10": -1.08, "CCSD(T) on a cluster": -0.89, "HSE06-D3(BJ)": -1.01, "rev-vdW-DF2": -1.0, "RPBE": -0.57, "ωB97M-V": -0.92}, {"member": "NH₃", "note": "Its own record lists a doubt. In its adsorbed complex a proton is shared or has passed to a base.", "r²SCAN+rVV10": -1.43, "CCSD(T) on a cluster": -1.07, "HSE06-D3(BJ)": -1.33, "rev-vdW-DF2": -1.35, "RPBE": -0.72, "ωB97M-V": -1.15}, {"member": "a group of the surface", "note": "Its own record lists a doubt.", "r²SCAN+rVV10": -0.58, "CCSD(T) on a cluster": -0.45, "HSE06-D3(BJ)": -0.55, "rev-vdW-DF2": -0.55, "RPBE": -0.29, "ωB97M-V": -0.46}, {"member": "none", "r²SCAN+rVV10": -0.58, "CCSD(T) on a cluster": -0.44, "HSE06-D3(BJ)": -0.55, "rev-vdW-DF2": -0.55, "RPBE": -0.29, "ωB97M-V": -0.46}], "agreement": {"margin": 0.03, "all methods but CCSD(T) on a cluster and RPBE": {"on_each_member's_sign": {"agree": 5, "disagree": 0}, "on_each_pair's_order": {"agree": 8, "disagree": 0, "too_close_to_tell": 2}}, "all methods": {"on_each_member's_sign": {"agree": 5, "disagree": 0}, "on_each_pair's_order": {"agree": 8, "disagree": 0, "too_close_to_tell": 2}}, "HSE06-D3(BJ) against r²SCAN+rVV10": {"on_each_member's_sign": {"agree": 5, "disagree": 0}, "on_each_pair's_order": {"agree": 9, "disagree": 0, "too_close_to_tell": 1}, "mean_difference": 0.058, "mean_absolute_difference_as_percent_of_the_mean_size": 6.0, "mean_absolute_difference_in_changes_between_members_as_percent_of_their_mean_size": 7.9}, "rev-vdW-DF2 against r²SCAN+rVV10": {"on_each_member's_sign": {"agree": 5, "disagree": 0}, "on_each_pair's_order": {"agree": 9, "disagree": 0, "too_close_to_tell": 1}, "mean_difference": 0.058, "mean_absolute_difference_as_percent_of_the_mean_size": 6.0, "mean_absolute_difference_in_changes_between_members_as_percent_of_their_mean_size": 6.6}, "ωB97M-V against r²SCAN+rVV10": {"on_each_member's_sign": {"agree": 5, "disagree": 0}, "on_each_pair's_order": {"agree": 8, "disagree": 0, "too_close_to_tell": 2}, "mean_difference": 0.186, "mean_absolute_difference_as_percent_of_the_mean_size": 19.2, "mean_absolute_difference_in_changes_between_members_as_percent_of_their_mean_size": 19.7}, "CCSD(T) on a cluster against r²SCAN+rVV10": {"on_each_member's_sign": {"agree": 5, "disagree": 0}, "on_each_pair's_order": {"agree": 8, "disagree": 0, "too_close_to_tell": 2}, "mean_difference": 0.218, "mean_absolute_difference_as_percent_of_the_mean_size": 22.5, "mean_absolute_difference_in_changes_between_members_as_percent_of_their_mean_size": 25.8}, "RPBE against r²SCAN+rVV10": {"on_each_member's_sign": {"agree": 5, "disagree": 0}, "on_each_pair's_order": {"agree": 8, "disagree": 0, "too_close_to_tell": 2}, "mean_difference": 0.474, "mean_absolute_difference_as_percent_of_the_mean_size": 49.0, "mean_absolute_difference_in_changes_between_members_as_percent_of_their_mean_size": 48.9}}}, {"quantity": "the reaction energy, in eV", "methods_and_checks": ["Plane-wave PAW DFT on slabs in the DFT code, with no zero-point terms. A learned potential proposed the structures, r²SCAN+rVV10 converged them, and any other method is a single point on those. Where 17 saddles from the same search were set against experiments, mostly for small molecules on silicon and metals, r²SCAN+rVV10's energy from the gas was off by 0.38 eV on average (70% of their mean size), and too low in 16. Against seven measured activation energies of eliminations from silanes, halodisilanes and germanes in the gas, r²SCAN+rVV10 with zero-point terms was off by 0.18 eV on average (8%), and missed our mark on the changes between like reactions (0.28 eV off, or about 100% of their mean size). On those molecules ωB97M-V (7%) and CCSD(T) (5%) met our marks. The highest step of one atom's removal didn't predict the measured activation energies of eight whole etches of Si and SiO₂, and missed our mark. Three of those, all by halogens or their atoms, had a stage for which no path to a stable product was found, and the other five were off by 0.8 eV on average (about 80%). RPBE has no dispersion term, so can put a state that dispersion binds, as it does a large adsorbed molecule, far too high. The methods' agreement is therefore also counted without it. A value “on a cluster” is a hybrid's on the slab, corrected to the named method on a cluster that is cut from it, and so isn't independent of that hybrid's. A relay comes back unchanged, so it can't change this energy. Any differences here only show which forms of the surface and the product each case's search found."], "members": [{"member": "HF", "note": "Its own record lists a doubt. It's to the lowest product found, which is at another bond or site than the path. The path's own is -0.02 eV in r²SCAN+rVV10.", "r²SCAN+rVV10": -0.29, "CCSD(T) on a cluster": -0.17, "HSE06-D3(BJ)": -0.12, "rev-vdW-DF2": -0.15, "RPBE": 0.07, "ωB97M-V": -0.21}, {"member": "H₂O", "note": "It's to the lowest product found, which is at another bond or site than the path. The path's own is +0.43 eV in r²SCAN+rVV10.", "r²SCAN+rVV10": -0.32, "CCSD(T) on a cluster": -0.19, "HSE06-D3(BJ)": -0.14, "rev-vdW-DF2": -0.18, "RPBE": 0.05, "ωB97M-V": -0.23}, {"member": "NH₃", "note": "Its own record lists a doubt. In its adsorbed complex a proton is shared or has passed to a base. It's to the lowest product found, which is at another bond or site than the path. The path's own is +0.43 eV in r²SCAN+rVV10.", "r²SCAN+rVV10": -0.32, "CCSD(T) on a cluster": -0.19, "HSE06-D3(BJ)": -0.14, "rev-vdW-DF2": -0.18, "RPBE": 0.05, "ωB97M-V": -0.23}, {"member": "a group of the surface", "note": "Its own record lists a doubt. It's to the lowest product found, which is at another bond or site than the path. The path's own is +0.43 eV in r²SCAN+rVV10.", "r²SCAN+rVV10": -0.29, "CCSD(T) on a cluster": -0.16, "HSE06-D3(BJ)": -0.12, "rev-vdW-DF2": -0.15, "RPBE": 0.07, "ωB97M-V": -0.21}, {"member": "none", "note": "It's to the lowest product found, which is at another bond or site than the path. The path's own is -0.02 eV in r²SCAN+rVV10.", "r²SCAN+rVV10": -0.29, "CCSD(T) on a cluster": -0.17, "HSE06-D3(BJ)": -0.12, "rev-vdW-DF2": -0.15, "RPBE": 0.07, "ωB97M-V": -0.21}], "agreement": {"margin": 0.03, "all methods but CCSD(T) on a cluster and RPBE": {"on_each_member's_sign": {"agree": 5, "disagree": 0}, "on_each_pair's_order": {"agree": 0, "disagree": 0, "too_close_to_tell": 10}}, "all methods": {"on_each_member's_sign": {"agree": 0, "disagree": 5}, "on_each_pair's_order": {"agree": 0, "disagree": 0, "too_close_to_tell": 10}}, "HSE06-D3(BJ) against r²SCAN+rVV10": {"on_each_member's_sign": {"agree": 5, "disagree": 0}, "on_each_pair's_order": {"agree": 0, "disagree": 0, "too_close_to_tell": 10}, "mean_difference": 0.174, "mean_absolute_difference_as_percent_of_the_mean_size": 57.6, "mean_absolute_difference_in_changes_between_members_as_percent_of_their_mean_size": null}, "rev-vdW-DF2 against r²SCAN+rVV10": {"on_each_member's_sign": {"agree": 5, "disagree": 0}, "on_each_pair's_order": {"agree": 0, "disagree": 0, "too_close_to_tell": 10}, "mean_difference": 0.14, "mean_absolute_difference_as_percent_of_the_mean_size": 46.4, "mean_absolute_difference_in_changes_between_members_as_percent_of_their_mean_size": null}, "ωB97M-V against r²SCAN+rVV10": {"on_each_member's_sign": {"agree": 5, "disagree": 0}, "on_each_pair's_order": {"agree": 0, "disagree": 0, "too_close_to_tell": 10}, "mean_difference": 0.084, "mean_absolute_difference_as_percent_of_the_mean_size": 27.8, "mean_absolute_difference_in_changes_between_members_as_percent_of_their_mean_size": null}, "CCSD(T) on a cluster against r²SCAN+rVV10": {"on_each_member's_sign": {"agree": 5, "disagree": 0}, "on_each_pair's_order": {"agree": 0, "disagree": 0, "too_close_to_tell": 10}, "mean_difference": 0.126, "mean_absolute_difference_as_percent_of_the_mean_size": 41.7, "mean_absolute_difference_in_changes_between_members_as_percent_of_their_mean_size": null}, "RPBE against r²SCAN+rVV10": {"on_each_member's_sign": {"agree": 0, "disagree": 5}, "on_each_pair's_order": {"agree": 0, "disagree": 0, "too_close_to_tell": 10}, "mean_difference": 0.364, "mean_absolute_difference_as_percent_of_the_mean_size": 120.5, "mean_absolute_difference_in_changes_between_members_as_percent_of_their_mean_size": null}}}]}